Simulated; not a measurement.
{"formula": "Mg2Pd2Ga", "space_group": "C2/c", "property": "optical response and colour of a metal", "method": {"name": "r²SCAN", "program": "dft", "known_error": "In our tests on 21 metals, its reflectance near 633 nm missed the measured one by 4 percentage points in the median, but by 19 to 28 in copper, TiN and AuAl₂, and in an earlier test by 38 in VN."}, "notes": ["The spectrum is that of independent particles, without local fields or spin–orbit coupling. The free electrons' damping isn't calculated, but taken as 0.1 eV. The transitions between bands are smeared by 0.1 eV, and their lifetimes, which would smooth peaks and dips, are left out.", "A reflectance is a flat surface's at normal incidence, and the colour is that of its mirror reflection in daylight. They and ε are means over polarisations. The film is free-standing and has that mean ε, and the sunlight is AM1.5G. The sphere is far smaller than the wavelength, and a value for a range is a mean over photon energy.", "The lowest plasmon is taken as the first energy at which ε₁ rises through zero with an ε₂ under 2, or under 5 if that zero is sharp. The strongest peak of energy loss can lie far higher. Over 8 eV ε₁ often grazes zero, so the plasmon can be many eV wide, and another zero could have counted. Its energy hasn't been tested against measurement."], "values": {"unscreened_plasma_energy_of_free_electrons_eV": 4.76, "least_unscreened_plasma_energy_over_polarisations_eV": 3.78, "polarisation_of_plasmon_and_onset": "in the direction in which the crystal conducts best", "lowest_plasmon_eV": 11.27, "interband_onset_eV": null, "reflectance_percent": {"450 nm": 58, "550 nm": 66, "633 nm": 68, "650 nm": 67}, "permittivity_at_633_nm": {"ε1": -10, "ε2": 17}, "interband_ε2": {"0.5 eV": 80, "0.75 eV": 61, "1 eV": 47, "1.25 eV": 29, "1.5 eV": 20, "2 eV": 16, "3 eV": 9.3, "5 eV": 4.8}, "plasmonic_quality_−ε1/ε2_at_633_nm": 0.6, "colour_CIELAB": {"L*": 85, "a*": 0, "b*": 6, "C*": 6}, "sunlight_absorbed_by_an_opaque_piece_percent": 32, "daylight_through_a_10_nm_film_percent": 30, "width_of_hyperbolic_range_eV": 0.0, "absorption_of_a_small_sphere_in_water_um2_per_um3": {"400 to 700 nm": 20, "700 to 1350 nm": 4.3}, "mean_interband_ε2_from_800_to_2500_nm": 45}, "structure": {"cell": {"a": 9.692, "b": 5.177, "c": 7.149, "beta": 105.99}, "sites": [["Mg", "8f", 0.1586, 0.1384, 0.1519], ["Pd", "8f", 0.1256, 0.3617, 0.4969], ["Ga", "4e", 0, 0.6881, 0.25]], "relaxed_in": "r²SCAN", "starting_structure": "a guess, made by putting other elements into another crystal's structure, and relaxing or resizing it with learned potentials"}, "ground_state": {"method": "r²SCAN", "program": "dft", "energy_above_hull_meV_per_atom": 38, "magnetic_order": "none"}, "notes_on_the_results": {"notes": ["The free electrons' plasma energy is 4.76 eV (6.2 at 5° from c, 3.9 nearly perpendicular to the bc plane and 3.8 along b). The plasmon is given for light polarised in the direction in which the crystal conducts best. With the transitions between bands, the lowest plasmon lies at 11.27 eV, where that polarisation's ε₁ rises through zero and ε₂, with the free electrons' part, is 1.3.", "For light polarised in the direction in which the crystal conducts best, the ε₂ of the transitions between bands is already over 1 at 0.3 eV, the lowest energy that is looked at, so no onset is given. A clear window, in which it stays under 1 just above the plasmon, is looked for only where the plasmon lies under 5 eV.", "At 633 nm, by axis, ε is −20 + 12i at 7° from c, −11 + 16i along b and 0.46 + 23i nearly perpendicular to the bc plane. Depending on the polarisation, the reflectance runs from 56 to 82%, a contrast of 26 points.", "The absorption of a small sphere of it in water has no strong, clear peak between 0.5 and 5 eV, but rises to 101 μm² per μm³ by 5 eV. The sphere's plasmon needs ε₁ near −3.5 and a small ε₂.", "From 1.26 eV to 1.97 eV, ε₁ is negative for one polarisation and positive for another, and that is the widest of several such stretches. But to count as hyperbolic it has to be larger in size than ε₂ in both, and no such range is 0.05 eV wide. Within that stretch it comes nearest at 1.76 eV, where ε is −25 + 14i at 7° from c and 5.1 + 20i nearly perpendicular to the bc plane.", "The remaining notes are on the crystal's structure and ground state.", "Another structure of this formula, one from Alexandria in space group Immm, lies 9 meV per atom below the crystal."]}, "run_times": {"this_property": ["r²SCAN single point with independent-particle optics (10 atoms, 400 k-points, 200-point k-mesh for the optics, 143 bands, k·p interpolation between the k-points): 3.1 min on 16 vCPUs (Intel Xeon)."]}}